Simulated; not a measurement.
{"formula": "PbSe", "space_group": "Fm-3m", "property": "the elastic constants, and the bulk, shear and Young's moduli, in HSE06+D3", "method": {"name": "small strains in HSE06, starting from the crystal as relaxed in HSE06+D3", "program": "dft", "run_in": "HSE06+D3", "as_run": ["The DFT code strained the relaxed crystal in HSE06+D3. Its stresses are corrected for a coarse k-mesh by runs of r²SCAN+rVV10."], "in_general": "The crystal is relaxed in HSE06, with D3 dispersion if its ground state is in HSE06+D3 or has layers, chains or molecules, and strained slightly along each independent direction, in its magnetic order. Each cell's atoms are relaxed on a coarse k-mesh, and r²SCAN's change of stress on a fine one corrects for that, except in magnetic, correlated or nearly gapless insulators. The moduli are Hill's means at 0 K. The DFT code relaxes the crystal and each strained cell's atoms, and gives the stresses. Our own scripts combine them and fit the constants."}, "notes": ["The DFT code strained the relaxed crystal in HSE06+D3. Its stresses are corrected for a coarse k-mesh by runs of r²SCAN+rVV10."], "caution": "Some of these results are doubtful; see the notes after them.", "values": {"bulk_modulus_in_HSE06+D3_in_GPa": 58, "shear_modulus_in_HSE06+D3_in_GPa": 33, "Young's_modulus_in_HSE06+D3_in_GPa": 84}, "structure": {"cell": {"a": 6.064}, "sites": [["Pb", "4a", 0, 0, 0], ["Se", "4b", 0.5, 0.5, 0.5]], "relaxed_in": "HSE06+D3", "starting_structure": "a measured one from the Crystallography Open Database"}, "notes_on_the_results": {"notes": ["Elastic constants in GPa (atoms relaxed under strains of about 1%): C₁₁ = 154, C₁₂ = 9.3, C₄₄ = 18.6.", "A polycrystal, by Hill's mean: bulk modulus 57.6 GPa, shear modulus 33.3 GPa, Young's modulus 83.7 GPa, Poisson's ratio 0.26. The crystal is so anisotropic that the mean is only a rough guide, since Reuss's and Voigt's bounds put the shear modulus between 26.4 and 40.1 GPa.", "Held at the hybrid's lattice and not its own, and with its atoms relaxed, r²SCAN+rVV10 gives a bulk modulus of 63.8 GPa and a shear modulus of 32.8 GPa."]}, "run_times": {"this_calculation": ["r²SCAN+rVV10 relaxation in a fixed cell for the elastic constants (2 atoms, 19×19×19 k-mesh, 1 step): 8 s on 4 vCPUs (Intel Xeon).", "r²SCAN+rVV10 relaxation in a fixed cell for the elastic constants, 2 runs (2 atoms, 19×19×19 k-mesh, 1 step): 8 to 36 s each on 16 vCPUs (Intel Xeon).", "HSE06+D3 relaxation in a fixed cell for the elastic constants, 2 runs (2 atoms, 5×5×5 k-mesh, 1 step): 6 s each on 16 vCPUs (Intel Xeon).", "r²SCAN+rVV10 single point for the elastic constants, 4 runs (2 atoms): from 2 s (5×5×5 k-mesh) to 21 s (19×19×19 k-mesh) on 4 vCPUs (Intel Xeon), summing to 50 s.", "Together these used 19 vCPU-minutes."]}}